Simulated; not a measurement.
{"material": "amorphous Al₆₁P₂₈Si₁₁ oxide", "family": "silicate glasses and oxynitrides", "design": {"base": "Al", "second": "Si", "second_percent": 11, "third": "P", "third_percent": 28, "fourth": null, "fourth_percent": 0, "nitrogen": 0}, "nominal_atomic_percent": {"Al": 21.52, "O": 64.73, "P": 9.88, "Si": 3.88}, "method": "The learned potential PET-MAD-S 1.6 cooled 6 melts of about 102 atoms (starting temperature 3300 to 4200 K) at 72 to 93 K/ps, with its pressure corrected to DFT's, to 45% of their starting temperature, and then to 300 K in a few ps. r²SCAN+rVV10 then relaxed each glass's atoms and volume at 0 K. Springs kept the hot anions from pairing. So fast a quench leaves more disorder than a real glass has, and the composition may really crystallise or unmix. VASP then calculated the cells in r²SCAN+rVV10 at one k-point, without spin. A cell counts as relaxed if no force is over 0.15 eV/Å. A learned potential proposes how the ions follow a strain or a field, and directions in which it slides are pinned. That can leave one cell's modulus a fifth too high. The moduli are Voigt's averages, an upper bound. Neighbours are counted within 1.32 times the cation's usual distance to its three nearest anions, and their means are over the cations. The mean bond length averages each kind of bond's median. The formation energy is from the elements' crystals and molecules, whose runs had their own cutoff and k-meshes, with no correction. The electrons' responses are plain r²SCAN's. The spectrum is of independent electrons on a finer mesh, with the empty bands raised by HSE06's shift. Tauc's line is fitted where α is 30,000 to 200,000 per cm, and no gap is given where it ends well below the cells' lowest transitions. The index is at 633 nm, from ε∞ in a finite field, with that spectrum's dispersion.", "check_against_measurements": {"summary": "Against measurements on dense films and bulk glasses of oxides and oxynitrides, this method's mean error, and its root-mean-square error in a change, were: density 1% low and 5% (45 cases); Young's modulus 18% low and 21% (29 cases); index 1% high and 3% (34 cases); dielectric constant κ 3% low and 37% (76 cases); Tauc gap 13% low and 23% (31 cases, and 1 with no value). Over amorphous materials of all sorts, they were 1% high and 2% for 50 bond lengths, and 1% high and 13% for 53 coordination numbers. No formation energy or thermal conductivity was compared.", "properties": {"density": {"bar": "met", "least_change_taken_as_resolved": "12%"}, "Young's modulus": {"bar": "missed, with an error in a change of 21% (23% among films), against a bar of 11% and 64% for predicting no change", "least_change_taken_as_resolved": "26%"}, "refractive index": {"bar": "missed, with an error in a change of 4.1% among films, against a bar of 3.5% and 19% for predicting no change", "least_change_taken_as_resolved": "7%"}, "dielectric constant κ": {"bar": "missed, with an error in a change of 37% (45% among films), against a bar of 15% and 90% for predicting no change", "least_change_taken_as_resolved": "57%"}, "Tauc gap": {"bar": "missed, with an error in a change of 23%, against a bar of 9% and 39% for predicting no change", "least_change_taken_as_resolved": "26%"}, "mean bond length": {"bar": "missed, with an error in a change of 2.7% among films, against a bar of 2% and 22% for predicting no change", "least_change_taken_as_resolved": "4%"}, "mean coordination number": {"bar": "missed, with an error in a change of 13% (15% among films), against a bar of 10% and 69% for predicting no change", "least_change_taken_as_resolved": "17%"}}}, "density_g_per_cm3": {"mean": 2.668, "standard_error": 0.041, "cells": 6}, "youngs_modulus_gpa": {"mean": 89.381, "standard_error": 4.993, "cells": 6}, "refractive_index": {"mean": 1.562, "standard_error": 0.009, "cells": 4}, "static_dielectric_constant": {"mean": 5.566, "standard_error": 0.15, "cells": 4}, "tauc_gap_ev": {"mean": 6.56, "standard_error": 0.054, "cells": 4}, "mean_coordination": {"mean": 4.241, "standard_error": 0.028, "cells": 6}, "mean_bond_length_angstrom": {"mean": 1.702, "standard_error": 0.004, "cells": 6}, "formation_energy_ev_per_atom": {"mean": -2.934, "standard_error": 0.005, "cells": 6}, "reuss_lower_bound_on_youngs_modulus_gpa": 80.864, "neighbours": {"Al": {"O": {"number": 4.386, "median_distance_angstrom": 1.79}}, "O": {"Al": {"number": 1.462, "median_distance_angstrom": 1.79}, "P": {"number": 0.606, "median_distance_angstrom": 1.525}, "Si": {"number": 0.245, "median_distance_angstrom": 1.621}}, "P": {"O": {"number": 4.0, "median_distance_angstrom": 1.525}}, "Si": {"O": {"number": 4.042, "median_distance_angstrom": 1.621}}}, "spectrum": {"note": "Near and below the gap it includes the defect states that so fast a quench leaves.", "photon_energy_ev": [5.6, 6.1, 6.6, 7.1, 7.6, 8.1, 8.6, 9.1, 9.6], "epsilon_2": [0.001, 0.006, 0.042, 0.093, 0.163, 0.295, 0.464, 0.658, 0.923]}, "notes_on_the_results": {"remarks": ["HSE06's highest filled and lowest empty levels at Γ, which may be a defect's, lie 5.88, 5.84, 5.75, 5.89 eV apart in the cells. It puts the six levels on each side of the gap 1.15 eV further apart, on average, than r²SCAN does.", "Tauc's line is fitted to the cells' mean r²SCAN spectrum of independent electrons, raised by that much, where α is 30,000 to 200,000 cm⁻¹. α first reaches 10,000 cm⁻¹ at 6.80 eV and 100,000 cm⁻¹ at 8.50 eV.", "The cells' own indices are 1.564, 1.565, 1.582, 1.536, and those cells' mean density is 2.708 g/cm³."]}, "run_times": ["melt and quench on the learned potential PET-MAD-S 1.6 (with VASP's single points, to correct its pressure), 6 runs (102 atoms): 5,855 to 8,003 s each on 4 vCPUs (AMD EPYC).", "r²SCAN+rVV10 relaxation in VASP, 6 runs (102 atoms): 224 to 641 s each on 16 vCPUs (AMD EPYC, Intel Xeon).", "r²SCAN response to a field in VASP, 4 runs (102 atoms): 744 to 1,490 s each on 16 vCPUs (AMD EPYC, Intel Xeon).", "r²SCAN+rVV10 force constants in VASP, 4 runs (102 atoms): 336 to 764 s each on 16 vCPUs (AMD EPYC, Intel Xeon).", "r²SCAN+rVV10 elastic constants in VASP, 6 runs (102 atoms): 665 to 1,051 s each on 16 vCPUs (AMD EPYC).", "HSE06 levels in VASP, 4 runs (102 atoms): 80 to 188 s each on 16 vCPUs (AMD EPYC, Intel Xeon).", "r²SCAN optical spectrum in VASP, 4 runs (102 atoms): 471 to 598 s each on 16 vCPUs (AMD EPYC, Intel Xeon).", "r²SCAN response to a field in VASP (again, by damped steps, as the Born charges had missed their sum rule) (102 atoms): 1,397 s on 16 vCPUs (AMD EPYC)."]}